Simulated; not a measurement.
{"formula": "Zn2MnTe3", "space_group": "Cc", "property": "band gap and magnetic moments under pressure", "method": {"name": "r²SCAN+rVV10, from cells of slightly less and more volume with the shape and atoms relaxed, at 0 K", "program": "dft", "known_error": "In our tests of r²SCAN on nine mostly stiff crystals without moments, the gap's dE/d ln V was on average 1.0 eV from the measured one and its dE/dP 7 meV per GPa, though a soft crystal's error per GPa can be many times that, and those tests say nothing of a magnet's slopes."}, "notes": ["The slopes leave out spin–orbit coupling, which can change them.", "The remaining notes are on the crystal's structure and ground state.", "Without a U, the gap in r²SCAN+rVV10 of a compound with moments on an open d shell can be several times too narrow.", "With spin–orbit coupling a gap in r²SCAN+rVV10 is usually too narrow, so it needn't be nearer the real one than the gap without.", "r²SCAN+rVV10 can choose the wrong magnetic order, or give one to a crystal that really has none."], "caution": "Some of these results are doubtful; see the notes after them.", "values": {"gap_slope_with_pressure_meV_per_GPa": -35.8, "gap_slope_with_log_volume_eV": 1.74, "least_direct_gap_slope_with_log_volume_eV": null, "log_moment_slope_with_log_volume": 0.15, "hydrostatic_bulk_modulus_GPa": 48.6}, "structure": {"cell": {"a": 7.538, "b": 13.063, "c": 7.5, "beta": 109.34}, "sites": [["Zn", "4a", 0, 0.0835, 0], ["Zn", "4a", 0.0001, 0.2474, 0.5004], ["Mn", "4a", 0.0005, 0.4164, 0.9994], ["Te", "4a", 0.1189, 0.0822, 0.3727], ["Te", "4a", 0.1285, 0.2463, 0.8737], ["Te", "4a", 0.1296, 0.4122, 0.3808]], "relaxed_in": "r²SCAN+rVV10", "starting_structure": "a calculated one from the Alexandria database"}, "ground_state": {"method": "r²SCAN+rVV10", "program": "dft", "energy_above_hull_meV_per_atom": 17, "band_gap_eV": 1.93, "band_gap_with_spin_orbit_eV": 1.73, "magnetic_order": "antiferromagnetic"}, "notes_on_the_results": {"notes": ["With 2% less and more volume (steps of 0.02 in ln V), and the shape and atoms relaxed, in the same magnetic order, the pressure changes by +1.01 and −0.93 GPa, which is a bulk modulus of 48.6 GPa. Each 1% of volume changes a by 0.33%, b by 0.33% and c by 0.34%, and the angles too.", "The r²SCAN+rVV10 gap changes by −36 meV when squeezed and by +34 meV when stretched, so dE/d ln V is 1.74 eV and dE/dP is −35.8 meV per GPa.", "The least direct gap changes by −33 meV when squeezed and by +16 meV when stretched. Those make no single slope. The squeezed side alone gives a dE/d ln V of 1.65 eV and the stretched side 0.82, and neither counts as a result.", "The integral of the spin density's size, which is 0.81 μB per atom, changes by −0.31% when squeezed and by +0.29% when stretched, so d ln m/d ln V is 0.15.", "The remaining notes are on the crystal's structure and ground state.", "The ground state's band edges weren't searched for again with spin–orbit coupling, so its gap with that may be too wide."]}, "run_times": {"this_property": ["r²SCAN+rVV10 relaxation in a fixed cell, 9 runs (24 atoms, 75 k-points, spin-polarised): from 77 s (1 step) to 3.5 min (4 steps) on 16 vCPUs (AMD EPYC), summing to 22 min.", "r²SCAN+rVV10 single point with band energies, 3 runs (24 atoms, 75 k-points, bands at 38 k-points, spin-polarised): 91 s to 2.2 min each on 16 vCPUs (AMD EPYC), summing to 5.5 min.", "Together these used 7.4 vCPU-hours."]}}